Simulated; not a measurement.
{"formula": "SbP2O7", "space_group": "Pna2_1", "property": "spin–orbit splittings at the band edges", "method": {"name": "r²SCAN with spin–orbit coupling", "program": "dft", "known_error": "In our tests on 11 semiconductors with no atom heavier than tellurium, r²SCAN's split-off energies were typically 5% under the measured ones (in Carrier and Wei, arXiv:cond-mat/0403409), while its gaps are usually too narrow, and its spin splittings have had only one test against measurement (Sakano et al., arXiv:1205.3005)."}, "notes": ["The bands, and so the gap, were made self-consistent with spin–orbit coupling, with no atom moved.", "Coordinates of k are in the reciprocal axes of the conventional cell.", "The remaining notes are on the crystal's structure and ground state.", "The gap in r²SCAN is typically 20 to 30% too narrow, by our tests."], "values": {"r²SCAN_gap_without_the_coupling_eV": 3.06, "r²SCAN_gap_with_the_coupling_eV": 3.07, "valence_top_at": "near k = (0.42, 0, 0)", "conduction_bottom_at": "Γ", "valence_spin_splitting_meV": 0, "conduction_spin_splitting_meV": 0, "conduction_spin_splitting_coefficient_α_eV_Å": "under 0.05"}, "structure": {"cell": {"a": 8.029, "b": 16.246, "c": 8.063}, "sites": [["Sb", "4a", 0.0167, 0.1317, 0], ["Sb", "4a", 0.018, 0.3786, 0.4718], ["P", "4a", 0.0729, 0.5706, 0.3545], ["P", "4a", 0.1078, 0.8121, 0.0995], ["P", "4a", 0.1117, 0.3266, 0.0913], ["P", "4a", 0.1235, 0.0951, 0.3736], ["O", "4a", 0.0069, 0.3271, 0.252], ["O", "4a", 0.0249, 0.0214, 0.3322], ["O", "4a", 0.0332, 0.427, 0.6943], ["O", "4a", 0.0514, 0.1422, 0.5355], ["O", "4a", 0.0588, 0.4091, -0.0032], ["O", "4a", 0.0596, 0.2562, 0.98], ["O", "4a", 0.0771, 0.7196, 0.0742], ["O", "4a", 0.1208, 0.4799, 0.3857], ["O", "4a", 0.1345, 0.8332, 0.2773], ["O", "4a", 0.1384, 0.1593, 0.2373], ["O", "4a", 0.1997, 0.5715, 0.9409], ["O", "4a", 0.2057, 0.834, 0.6277], ["O", "4a", 0.2182, 0.6267, 0.3592], ["O", "4a", 0.245, 0.3357, 0.4876]], "relaxed_in": "r²SCAN", "starting_structure": "a calculated one from the Materials Project"}, "ground_state": {"method": "r²SCAN", "program": "dft", "energy_above_hull_meV_per_atom": 0, "magnetic_order": "none"}, "notes_on_the_results": {"notes": ["Without the coupling, neither edge is a threefold level that lies clear of the other bands, so no split-off energy is given.", "Spins at the valence edge: the band's two branches lie within 1 meV of each other. The edge lies 0.065 Å⁻¹ from the zone-boundary point k = (0.5, 0, 0), where time reversal makes them meet, and 6.3 meV higher than the band there. That is more than the splitting, so the edge has been moved by something else, and no linear coefficient describes it.", "Spins at the conduction edge: the band's two branches lie within 1 meV of each other. Near Γ they have no splitting that is linear in k, or one with a coefficient under 0.05 eV Å."]}, "run_times": {"this_property": ["r²SCAN+SOC single point with band energies (80 atoms, 8 k-points, with a search for the band edges over many further k-points): 12 min on 16 vCPUs (AMD EPYC)."]}}